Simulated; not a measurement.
{"formula": "Ni3Mn2Cr(PO4)6", "space_group": "P1", "property": "band gap", "method": {"name": "HSE06, without phonons or spin–orbit coupling", "program": "dft", "known_error": "In our tests on 44 magnetic insulators of 3d metals, HSE06 missed the measured gap, mostly an edge of absorption, by 0.7 eV on average, and was usually too wide."}, "notes": ["The least direct gap is taken within one spin.", "HSE06's band edges were sought on its k-mesh, at points where the ground state's bands lie at or near their edges, and where its own levels pointed to a narrower gap. So a place that symmetry doesn't fix is usually taken from those bands, and is only rough.", "HSE06 can hold up moments and open a false gap in a compound that is really a metal, as many with one d electron or a mixed valence are.", "Coordinates of k are in the reciprocal axes of the conventional cell.", "The remaining notes are on the crystal's structure and ground state.", "r²SCAN+U can choose the wrong magnetic order, or give one to a crystal that really has none.", "With a U, an order of the d orbitals can distort a crystal far more than it really does."], "caution": "The crystal's structure or ground state is in some doubt; see the notes after the results.", "values": {"band_gap_eV": 0.42, "gap_type": "indirect", "valence_top_at": "zone-boundary point k = (0, 0, 0.5)", "conduction_bottom_at": "Γ", "least_direct_gap_eV": 0.57, "least_direct_gap_at": "near k = (0.25, 0, −0.08)", "sizes_of_the_largest_moments_within_atomic_spheres_μB": {"Mn": 3.52, "Cr": 1.74, "Ni": 1.68, "O": 0.1}}, "structure": {"cell": {"a": 8.155, "b": 8.216, "c": 8.5, "alpha": 93.21, "beta": 117.59, "gamma": 117.51}, "sites": [["Ni", "1a", 0, 0, 0], ["Ni", "1a", 0.0037, 0.5024, 0.5024], ["Ni", "1a", 0.5774, 0.2204, 0.7974], ["Mn", "1a", 0.2909, 0.3628, 0.65], ["Mn", "1a", 0.2907, 0.8619, 0.1498], ["Cr", "1a", 0.5729, 0.7138, 0.2916], ["P", "1a", 0.0753, 0.91, 0.6822], ["P", "1a", 0.085, 0.402, 0.9002], ["P", "1a", 0.4996, 0.3171, 0.3989], ["P", "1a", 0.501, 0.8083, 0.6125], ["P", "1a", 0.7744, 0.1103, 0.1867], ["P", "1a", 0.8039, 0.6121, 0.1102], ["O", "1a", 0.1116, 0.9183, 0.8793], ["O", "1a", 0.12, 0.2506, 0.9702], ["O", "1a", 0.1219, 0.7563, 0.6517], ["O", "1a", 0.1373, 0.4203, 0.7434], ["O", "1a", 0.2458, 0.1149, 0.7003], ["O", "1a", 0.2669, 0.6114, 0.0648], ["O", "1a", 0.3176, 0.6008, 0.5837], ["O", "1a", 0.3264, 0.1119, 0.2384], ["O", "1a", 0.445, 0.3124, 0.5518], ["O", "1a", 0.4608, 0.7864, 0.4102], ["O", "1a", 0.4638, 0.9655, 0.6456], ["O", "1a", 0.474, 0.4722, 0.319], ["O", "1a", 0.5961, 0.9493, 0.2177], ["O", "1a", 0.6096, 0.4576, 0.9144], ["O", "1a", 0.6473, 0.1681, 0.0377], ["O", "1a", 0.6863, 0.6926, 0.1562], ["O", "1a", 0.7143, 0.8367, 0.7614], ["O", "1a", 0.7242, 0.354, 0.4759], ["O", "1a", 0.8504, 0.8595, 0.5242], ["O", "1a", 0.8678, 0.3764, 0.8349], ["O", "1a", 0.8967, 0.0365, 0.1497], ["O", "1a", 0.9209, 0.5498, 0.2619], ["O", "1a", 0.9628, 0.268, 0.3865], ["O", "1a", 0.9863, 0.7702, 0.087]], "relaxed_in": "r²SCAN+U (U = 2.4 eV on Ni, 1.7 eV on Mn and 1 eV on Cr)", "starting_structure": "a calculated one from the Materials Project"}, "ground_state": {"method": "r²SCAN+U", "program": "dft", "energy_above_hull_meV_per_atom": 126, "band_gap_eV": 0.0, "magnetic_order": "ferromagnetic", "kind_of_order_is_decided_in_this_method": false}, "notes_on_the_results": {"notes": ["Both edges belong to the majority spin.", "The remaining notes are on the crystal's structure and ground state.", "The crystal's relaxation began in space group R3 with 36 atoms in the primitive cell, and didn't keep that symmetry.", "The crystal comes out as a metal with its U, which suits insulators: a U favours moments, and an order of charges or orbitals that would open a gap can be missed."]}, "run_times": {"this_property": ["HSE06 single point with band energies, 3 runs (36 atoms, 48 k-points, spin-polarised): from 5.6 min to 8.8 min (both of those: bands at 11 k-points) on 32 vCPUs (Intel Xeon), summing to 20 min.", "PBEsol+U single point, 6 runs (36 atoms, 8 k-points, spin-polarised): 33 to 52 s each on 4 vCPUs (Intel Xeon), summing to 4.0 min.", "PBEsol+U search for the lowest filling of the orbitals (36 atoms, 8 k-points, spin-polarised, light settings): 9.2 min on 4 vCPUs (Intel Xeon).", "Together these used 12 vCPU-hours."]}}